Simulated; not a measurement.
{"formula": "K2Zn2MnTe4", "space_group": "C2/m", "property": "orbital make-up of the electronic states", "method": {"name": "r²SCAN+rVV10, with Löwdin's projections of the states", "program": "our DFT code", "known_error": "In our tests on 61 crystals, our DFT code and VASP agreed within 0.05 eV on a centre and 1 point on a share nine times in ten, but another choice of orbitals often changes a share by 10 to 60% of itself, and typically moves a centre by 0.1 eV, or by 0.3 for an early metal's d and 0.7 for a metal's p."}, "notes": ["Our DFT code projects the states on free atoms' orbitals, made orthogonal by Löwdin's method, and our own script averages over energy, so counts and shares are approximate.", "A shell's centre is the mean energy of the middle 80% of its filled states, over all its element's atoms, and its marks are the means around their 10% and 90% points. Its count includes its share of the bonds, so a formally empty shell has one too.", "In our tests against measurement (in arXiv:1505.05245 and arXiv:2007.11150), r²SCAN put the d states of Zn and Cd 1.6 to 3.2 eV too high.", "Energies are from the valence-band top, and states are counted down to −12 eV, or −17 for K 3p, Zn 3d, Te 5s and Te 5p. A shell may have gaps between its marks, so its centre is a mean and needn't be a level. Weight in a distant band can pull a mark far out, and the centre too.", "The shares of the highest filled and the lowest empty state are means over any states that are degenerate with them. Those within 0.3 eV can differ, since a flatter band nearby can outweigh that state.", "These states are calculated without spin–orbit coupling, which would split Te 5p.", "The remaining notes are on the crystal's structure and ground state.", "Without a U, the gap in r²SCAN+rVV10 of a compound with moments on an open d shell can be several times too narrow.", "r²SCAN+rVV10 can choose the wrong magnetic order, or give one to a crystal that really has none."], "caution": "Some of these results are doubtful; see the notes after them.", "structure": {"cell": {"a": 16.389, "b": 4.236, "c": 8.183, "beta": 108.98}, "sites": [["K", "4i", 0.1242, 0, 0.5513], ["Zn", "4i", 0.3276, 0, 0.0214], ["Mn", "2a", 0, 0, 0], ["Te", "4i", 0.2066, 0, 0.1898], ["Te", "4i", 0.4851, 0, 0.2292]], "relaxed_in": "r²SCAN+rVV10", "starting_structure": "a calculated one from the Alexandria database"}, "values": {"filled_shells": {"K 3p": {"electrons_per_atom": 6.0, "centre_eV": -14.88, "lower_mark_eV": -15.0, "upper_mark_eV": -14.8}, "Zn 3d": {"electrons_per_atom": 10.0, "centre_eV": -7.68, "lower_mark_eV": -7.8, "upper_mark_eV": -7.6}, "Mn 3d": {"electrons_per_atom": 5.4, "centre_eV": -3.69, "lower_mark_eV": -4.3, "upper_mark_eV": -2.0}, "Te 5s": {"electrons_per_atom": 1.9, "centre_eV": -11.4, "lower_mark_eV": -12.1, "upper_mark_eV": -8.6}, "Te 5p": {"electrons_per_atom": 5.1, "centre_eV": -2.76, "lower_mark_eV": -5.0, "upper_mark_eV": -1.2}}, "shares_within_0.3_eV_of_the_valence_band_top_percent": {"Te 5p": 81, "Mn 3d": 15, "the rest": 3}, "shares_within_0.3_eV_of_the_conduction_band_bottom_percent": {"Te 5p": 16, "Mn 3d": 10, "Te 5s": 3, "the rest": 71}, "shares_of_the_highest_filled_state_percent": {"Te 5p": 83, "Mn 3d": 14, "the rest": 2}, "shares_of_the_lowest_empty_state_percent": {"Te 5p": 13, "Mn 3d": 5, "Te 5s": 5, "the rest": 78}}, "ground_state": {"method": "r²SCAN+rVV10", "program": "our DFT code", "energy_above_hull_meV_per_atom": 41, "magnetic_order": "antiferromagnetic"}, "notes_on_the_results": {"notes": ["The highest energy at which K 3p holds most of the states is −14.77 eV, and the next band begins 2.25 eV above that.", "The rest of the states lies in shells that aren't named, such as most elements' outer s, or in no orbital, as between the atoms. At the conduction-band bottom it is so large that the named shells are a poor description. Most metals' empty p shells aren't projected on, so their neighbours' counts and shares take in part of that weight."]}, "run_times": {"this_property": ["Our DFT code, r²SCAN+rVV10 single point with density of states (18 atoms, 6×6×6 k-mesh, 14×14×14 k-mesh for the density of states, spin-polarised): 7.0 min on 16 vCPUs (Intel Xeon)."]}}